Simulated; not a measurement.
{"formula": "Cs2AuIF8", "space_group": "Immm", "property": "elastic stiffness", "method": {"name": "r²SCAN, from the stresses under strains of about 1% with the atoms relaxed, at 0 K", "program": "dft", "known_error": "In our tests of r²SCAN on semiconductors and insulators without moments, the bulk modulus was typically 6% from the measured one (167 crystals), and the shear modulus 4%, mostly too high (57)."}, "notes": ["The constants are the independent ones, in Voigt's notation, with x along a and y in the plane of a and b.", "The first three moduli are a polycrystal's, as Hill's means of Reuss's and Voigt's bounds, and they give the sound speeds and the Debye temperature. The hydrostatic bulk modulus is a single crystal's, in the limit of zero pressure. The minimum conductivity is Cahill's estimate of what vibrations alone would carry in the same solid fully disordered, at high temperature, and isn't the crystal's.", "An elastically stable crystal can still have unstable vibrations.", "The values leave out spin–orbit coupling.", "The remaining notes are on the crystal's structure and ground state.", "In our tests on compounds of Rh, Ir, Pd, Pt or Au with oxygen or a halogen, the gap in r²SCAN was typically 30 to 50% narrower than HSE06's, which may itself be too wide."], "values": {"bulk_modulus_GPa": 21.6, "shear_modulus_GPa": 8.8, "young_modulus_GPa": 23.2, "poisson_ratio": 0.32, "elastically_stable": true, "elastic_constants_GPa": {"C11": 29.0, "C12": 7.9, "C13": 15.8, "C22": 39.0, "C23": 19.5, "C33": 51.6, "C44": 5.9, "C55": 9.5, "C66": 6.0}, "density_g_per_cm3": 5.23, "hydrostatic_bulk_modulus_GPa": 20.2, "bulk_modulus_bounds_GPa": [20.2, 22.9], "shear_modulus_bounds_GPa": [8.2, 9.4], "universal_anisotropy_index": 0.85, "bulk_over_shear_modulus": 2.45, "young_moduli_along_x_y_z_GPa": [24.0, 31.5, 36.7], "linear_compressibilities_along_x_y_z_per_TPa": [27.3, 18.0, 4.22], "longitudinal_sound_speed_km_per_s": 2.52, "transverse_sound_speed_km_per_s": 1.3, "mean_sound_speed_km_per_s": 1.45, "debye_temperature_K": 160, "minimum_lattice_thermal_conductivity_W_per_m_K": 0.39}, "structure": {"cell": {"a": 5.382, "b": 6.88, "c": 12.72}, "sites": [["Cs", "4i", 0, 0, 0.2188], ["Au", "2b", 0, 0.5, 0.5], ["I", "2d", 0.5, 0, 0.5], ["F", "4g", 0, 0.2043, 0], ["F", "4j", 0.5, 0, 0.339], ["F", "8l", 0, 0.3059, 0.3897]], "relaxed_in": "r²SCAN", "starting_structure": "a calculated one, made by putting other elements into a structure from the Materials Project or the Crystallography Open Database and relaxing it with the learned potential PET-OMat"}, "ground_state": {"method": "r²SCAN", "program": "dft", "energy_above_hull_meV_per_atom": 21, "magnetic_order": "none"}, "run_times": {"this_property": ["r²SCAN relaxation in a fixed cell for the elastic constants, 7 runs (12 atoms, 96 k-points): from 7 s (4 steps) to 20 s (6 steps) on 16 vCPUs (Intel Xeon), summing to 1.8 min."]}}